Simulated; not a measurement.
{"formula": "Sr2TiTaO6", "space_group": "P-1", "property": "orbital make-up of the electronic states", "method": {"name": "r²SCAN+U (U = 1.4 eV on Ti), with Löwdin's projections of the states", "program": "our DFT code", "known_error": "In our tests on eleven compounds of Cr to Ni, VASP's U, which acts on other orbitals than our DFT code's, gave the d states 1 to 9 points more of the valence edge, in one made the lowest empty state another band's, and moved the d states' centre up by up to 0.4 eV and the anion's p down by up to 0.6 in the five where those were compared, while another choice of orbitals often changes a share by 10 to 60% of itself."}, "notes": ["Our DFT code projects the states on free atoms' orbitals, made orthogonal by Löwdin's method, and our own script averages over energy, so counts and shares are approximate.", "A shell's centre is the mean energy of the middle 80% of its filled states, over all its element's atoms, and its marks are the means around their 10% and 90% points. Its count includes its share of the bonds, so a formally empty shell has one too.", "What a shell has below the lowest energy that is counted, as in the 2s bands of N, O and F, is left out, so its count can be short.", "Energies are from the valence-band top, and states are counted down to −12 eV. A shell may have gaps between its marks, so its centre is a mean and needn't be a level. Weight in a distant band can pull a mark far out, and the centre too.", "The U lowers the filled states of the shell that it acts on and raises the empty ones, so these figures depend on its size.", "The shares of the highest filled and the lowest empty state are means over any states that are degenerate with them. Those within 0.3 eV can differ, since a flatter band nearby can outweigh that state.", "The rest of the states lies in shells that aren't named, such as most elements' outer s, or in no orbital, as between the atoms. Most metals' empty p shells aren't projected on, so their neighbours' counts and shares take in part of that weight.", "The empty d shell of Sr is projected on for the shares, and not for the counts.", "The d shell of Sr is wide enough to take in part of the neighbours' states, so its weight in the filled states can be too high.", "These states are calculated without spin–orbit coupling, which would split Ta 5d.", "The remaining notes are on the crystal's structure and ground state.", "r²SCAN+U can choose the wrong magnetic order, or give one to a crystal that really has none.", "A U can give moments to a compound with one d electron that really has none, as it does the metal SrVO₃, and VO₂, whose ions really pair.", "With a U, an order of the d orbitals can distort a crystal far more than it really does."], "caution": "The crystal's structure or ground state is in some doubt; see the notes after the results.", "structure": {"cell": {"a": 5.579, "b": 5.627, "c": 5.638, "alpha": 119.51, "beta": 90.93, "gamma": 118.82}, "sites": [["Sr", "2i", 0.252, 0.5034, 0.7491], ["Ti", "1a", 0, 0, 0], ["Ta", "1f", 0.5, 0, 0.5], ["O", "2i", 0.1977, 0.9722, 0.2742], ["O", "2i", 0.2652, 0.5108, 0.2784], ["O", "2i", 0.2997, 0.0144, 0.7887]], "relaxed_in": "r²SCAN+U (U = 1.4 eV on Ti)", "starting_structure": "a calculated one from the Alexandria database"}, "values": {"filled_shells": {"Ti 3d": {"electrons_per_atom": 2.1, "centre_eV": -3.72, "lower_mark_eV": -6.9, "upper_mark_eV": -0.1}, "Ta 5d": {"electrons_per_atom": 2.4, "centre_eV": -6.42, "lower_mark_eV": -7.2, "upper_mark_eV": -4.7}, "O 2p": {"electrons_per_atom": 5.1, "centre_eV": -4.95, "lower_mark_eV": -6.9, "upper_mark_eV": -3.4}}, "shares_within_0.3_eV_of_the_valence_band_top_percent": {"Ti 3d": 76, "O 2p": 15, "Ta 5d": 6, "Sr 4d": 2, "the rest": 1}, "shares_within_0.3_eV_of_the_conduction_band_bottom_percent": {"Ti 3d": 53, "Ta 5d": 37, "O 2p": 5, "Sr 4d": 4, "the rest": 1}, "shares_of_the_highest_filled_state_percent": {"Ti 3d": 79, "O 2p": 16, "Sr 4d": 3, "the rest": 2}, "shares_of_the_lowest_empty_state_percent": {"Ti 3d": 55, "Ta 5d": 38, "Sr 4d": 5, "O 2p": 1, "the rest": 1}}, "ground_state": {"method": "r²SCAN+U", "program": "our DFT code", "energy_above_hull_meV_per_atom": 0, "magnetic_order": "antiferromagnetic"}, "notes_on_the_results": {"notes": ["The remaining notes are on the crystal's structure and ground state.", "The crystal's relaxation began in space group Fm-3m with 10 atoms in the primitive cell, and didn't keep that symmetry.", "The electrons with a U may settle in several states, and this is the lowest that a search found in this cell."]}, "run_times": {"this_property": ["Our DFT code, r²SCAN+U single point with density of states, 2 runs (20 atoms, 120 k-points, 700-point k-mesh for the density of states, spin-polarised): 2.5 to 2.7 min each on 16 vCPUs (AMD EPYC).", "Of these, the runs added for the analysis of the shells (methods run: r²SCAN+U) used 41 vCPU-minutes.", "Of these, the runs added for the analysis of the band edges (methods run: r²SCAN+U) used 43 vCPU-minutes.", "A calculation may also rest on runs that weren't added for it."]}}